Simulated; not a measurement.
{"formula": "Fe2P3Se", "space_group": "Pm", "property": "electric field gradients and quadrupole couplings", "method": {"name": "r²SCAN", "program": "dft", "known_error": "In our tests on 74 crystals, none a known magnet or with a U, 83 quadrupole couplings lay typically 10% from the measured ones, but small ones can be far off, and in four salts with nearly degenerate d orbitals Fe's Mössbauer splittings were mostly 1.6 to 3 times too large."}, "notes": ["The gradients are for atoms at rest. Vzz is the tensor's principal value of largest size. A site's number counts its element's sites in the structure's order.", "The gradients are those of the magnetic state, whose order, uneven filling of the orbitals or slight distortion can give a site a gradient or an asymmetry that the structure's symmetry forbids. Where it makes a site's atoms differ, the largest is given.", "The remaining notes are on the crystal's structure and ground state.", "r²SCAN can give a metal moments that are too large, or that the real one lacks, and can choose the wrong order."], "values": {"sites": {"Fe1": {"Vzz_1e21_V_per_m2": -10.4, "asymmetry": 0.65, "Vzz_axis": "towards a neighbouring P"}, "Fe2": {"Vzz_1e21_V_per_m2": 7.21, "asymmetry": 0.39, "Vzz_axis": "along b"}, "P1": {"Vzz_1e21_V_per_m2": -6.91, "asymmetry": 0.46}, "P2": {"Vzz_1e21_V_per_m2": -6.69, "asymmetry": 0.41}, "P3": {"Vzz_1e21_V_per_m2": -10.2, "asymmetry": 0.72}, "Se": {"Vzz_1e21_V_per_m2": -14.4, "asymmetry": 0.05}}}, "structure": {"cell": {"a": 4.899, "b": 2.954, "c": 5.69, "beta": 90.32}, "sites": [["Fe", "1a", 0, 0, 0], ["Fe", "1b", 0.4873, 0.5, 0.5105], ["P", "1a", 0.1655, 0, 0.3773], ["P", "1a", 0.8159, 0, 0.6322], ["P", "1b", 0.2984, 0.5, 0.859], ["Se", "1b", 0.6645, 0.5, 0.1313]], "relaxed_in": "r²SCAN", "starting_structure": "a calculated one from the Open Quantum Materials Database"}, "ground_state": {"method": "r²SCAN", "program": "dft", "energy_above_hull_meV_per_atom": 75, "magnetic_order": "ferrimagnetic"}, "notes_on_the_results": {"notes": ["By Löwdin's projections, Fe1's d orbitals hold 7.01 electrons, and dxy + dx²−y² − (dxz + dyz)/2 − dz² is −0.31, with z along the axis of Vzz; Fe2's d orbitals hold 7.03 electrons, and dxy + dx²−y² − (dxz + dyz)/2 − dz² is +0.14, with z along the axis of Vzz. These counts move charge from anions to cations, so they compare only between sites with like neighbours, and to about 0.03 electron. A positive imbalance makes Vzz more positive, but uneven p orbitals, which aren't counted, often outweigh it.", "At P1, P2, P3 and Se, a coarser mesh of k-points may change the gradient by up to a quarter, or by 0.04 × 10²¹ V/m² where it is small."]}, "run_times": {"this_property": ["r²SCAN single point with electric field gradients, 2 runs (6 atoms, spin-polarised): 1.7 min (2,160 k-points) and 2.3 min (4,800 k-points) on 16 vCPUs (AMD EPYC).", "r²SCAN single point (6 atoms, 1,008 k-points, spin-polarised): 1.7 min on 16 vCPUs (AMD EPYC).", "Together these used 91 vCPU-minutes."]}}